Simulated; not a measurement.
{"formula": "BiRuSe", "space_group": "P2_1/c", "property": "Seebeck coefficient against doping and temperature", "of": {"carriers": "electrons"}, "method": {"name": "Boltzmann equation at a constant relaxation time, on r²SCAN's bands with spin–orbit coupling", "program": "The DFT code and BoltzTraP2 26.3.1", "known_error": "In our tests on 18 doped crystals with gaps under 1 eV in r²SCAN, it missed 76 measured coefficients by 24 μV/K in the median, and nine in ten by under 100."}, "notes": ["BoltzTraP2 interpolated the bands from 508 k-points that symmetry leaves distinct, and misses further points near the edges by about 2 meV.", "The undoped values hang on the gap, and the coefficient above all on the assumption that electrons and holes have the same relaxation time. At 300 K they hold only for a perfect crystal, since a real one's defects can outnumber so few carriers.", "Each mass is that of one parabolic band with as many electrons and the same conductivity or Seebeck coefficient. Those are of the electrons alone, and count the undoped crystal's own among them.", "The values without an axis are for grains of all orientations side by side. In so low a symmetry the axes are the conductivity's principal ones, which are found anew at each doping and temperature.", "While one sign of carrier conducts, the coefficient depends on how the relaxation time changes with energy, and not on its length. The second set of values has scattering in proportion to the density of states, which in doped crystals missed measurements by more, nearly always falling short, and sometimes had the wrong sign.", "Doping only moves the Fermi level in the static crystal's bands, which is crude at 10²¹ per cm³. Phonon drag and polarons are left out, and whether the crystal can be so doped or so heated isn't calculated.", "The remaining notes are on the crystal's structure and ground state.", "Without spin–orbit coupling, the gap in r²SCAN of a compound of Pb, Bi or Po can be far wider than the real one, as it is in PbTe and Bi₂Te₃."], "caution": "Some of these results are doubtful; see the notes after them.", "values": {"net_doping_per_cm3": [1e+18, 1e+19, 1e+20, 1e+21], "seebeck_coefficient_microvolt_per_K": {"300 K": [-523, -327, -149, -44], "600 K": [-213, -396, -237, -82], "900 K": [-152, -207, -272, -117]}, "seebeck_coefficient_with_scattering_by_density_of_states_microvolt_per_K": {"300 K": [-477, -281, -104, -10], "600 K": [-325, -348, -174, -24], "900 K": [-240, -256, -211, -47]}, "seebeck_coefficient_by_axis_microvolt_per_K": {"best conducting": {"300 K": [-505, -338, -156, -44], "600 K": [-292, -410, -242, -83], "900 K": [-208, -253, -278, -115]}, "second": {"300 K": [-535, -309, -135, -45], "600 K": [-250, -387, -226, -83], "900 K": [-173, -222, -267, -115]}, "third": {"300 K": [-546, -349, -165, -41], "600 K": [25, -371, -247, -80], "900 K": [7, -70, -266, -126]}}, "conductivity_over_relaxation_time_1e18_per_ohm_m_s": {"300 K": [0.041, 0.41, 4.1, 42], "600 K": [0.15, 0.44, 4.2, 38], "900 K": [1.1, 1.3, 4.0, 32]}, "conductivity_over_relaxation_time_by_axis_1e18_per_ohm_m_s": {"best conducting": {"300 K": [0.054, 0.54, 5.8, 63], "600 K": [0.2, 0.62, 6.0, 56], "900 K": [1.5, 1.7, 5.8, 48]}, "second": {"300 K": [0.053, 0.53, 4.9, 44], "600 K": [0.17, 0.51, 4.6, 40], "900 K": [1.2, 1.3, 4.3, 34]}, "third": {"300 K": [0.015, 0.15, 1.7, 20], "600 K": [0.092, 0.2, 1.9, 18], "900 K": [0.71, 0.73, 1.9, 15]}}, "undoped_seebeck_coefficient_microvolt_per_K": {"300 K": -8, "600 K": -110, "900 K": -144}, "undoped_seebeck_coefficient_with_scattering_by_density_of_states_microvolt_per_K": {"300 K": -240, "600 K": -274, "900 K": -238}, "undoped_seebeck_coefficient_by_axis_microvolt_per_K": {"best conducting": {"300 K": -85, "600 K": -204, "900 K": -202}, "second": {"300 K": -190, "600 K": -158, "900 K": -166}, "third": {"300 K": 402, "600 K": 144, "900 K": 16}}, "undoped_conductivity_over_relaxation_time_1e18_per_ohm_m_s": {"300 K": 0.0006, "600 K": 0.14, "900 K": 1.1}, "undoped_conductivity_over_relaxation_time_by_axis_1e18_per_ohm_m_s": {"best conducting": {"300 K": 0.0007, "600 K": 0.18, "900 K": 1.5}, "second": {"300 K": 0.00066, "600 K": 0.15, "900 K": 1.2}, "third": {"300 K": 0.00042, "600 K": 0.094, "900 K": 0.71}}, "undoped_carriers_of_each_sign_per_cm3": {"300 K": 7500000000000000.0, "600 K": 2.1e+18, "900 K": 2.1e+19}, "fermi_level_above_the_conduction_band_bottom_eV": {"300 K": [-0.09, -0.03, 0.05, 0.25], "600 K": [-0.19, -0.12, 0.01, 0.23], "900 K": [-0.18, -0.16, -0.05, 0.2]}, "conductivity_mass_in_electron_masses": {"300 K": [0.69, 0.69, 0.68, 0.67], "600 K": [0.68, 0.68, 0.68, 0.74], "900 K": [0.73, 0.73, 0.74, 0.88]}, "seebeck_mass_in_electron_masses": {"300 K": [1.3, 1.3, 1.3, 1.5], "600 K": [1.4, 1.4, 1.4, 1.4], "900 K": [1.4, 1.4, 1.4, 1.5]}, "highest_power_factor_over_relaxation_time_1e10_W_per_m_K2_s": {"300 K": 11, "600 K": 32, "900 K": 48}, "doping_at_that_power_factor_per_cm3": {"300 K": 4e+20, "600 K": 4e+20, "900 K": 5e+20}, "seebeck_coefficient_at_that_power_factor_microvolt_per_K": {"300 K": -78, "600 K": -133, "900 K": -158}, "with_a_coefficient_of_at_least_100_microvolt_per_K": {"highest_power_factor_over_relaxation_time_1e10_W_per_m_K2_s": {"300 K": 11}, "doping_at_that_power_factor_per_cm3": {"300 K": 2e+20}, "seebeck_coefficient_at_that_power_factor_microvolt_per_K": {"300 K": -102}}, "gap_of_these_bands_eV": 0.45}, "structure": {"cell": {"a": 6.55, "b": 6.444, "c": 6.568, "beta": 113.34}, "sites": [["Bi", "4e", 0.145, 0.1375, 0.3749], ["Ru", "4e", 0.2966, 0.5123, 0.3024], ["Se", "4e", 0.3524, 0.6356, 0.6761]], "relaxed_in": "r²SCAN", "starting_structure": "a calculated one, made by putting other elements into a structure from the Materials Project or the Crystallography Open Database and relaxing it with the learned potential PET-OMat"}, "ground_state": {"method": "r²SCAN", "program": "dft", "energy_above_hull_meV_per_atom": 0, "magnetic_order": "none"}, "notes_on_the_results": {"notes": ["The undoped crystal's own electrons and holes change the coefficient by 10 μV/K or more up to 10¹⁹ per cm³ at 600 K and up to 10²⁰ at 900 K, and the second set's often at heavier doping and lower temperature too. Those values hang on the gap, and on giving electrons and holes the same relaxation time. r²SCAN usually makes a gap too narrow. HSE06 gives these bands a gap of 0.80 eV.", "The bands have a gap of 0.45 eV, against a gap of 0.50 eV without spin–orbit coupling.", "Within 0.3 eV of their bottom, the conduction bands have minima at the zone-boundary point k = (0.5, 0.5, −0.5) (one valley) and at a point near k = (0.58, 0.5, −0.35) (2 valleys, 0.12 eV higher). Here k is in the reciprocal axes of the conventional cell. Valleys with a barrier of under 15 meV between them count as one.", "The highest power factor is sought among the dopings of 10¹⁷ to 10²¹ per cm³ that give the coefficient the carriers' own sign, and leave the Fermi level within 0.5 eV of the gap. At 300 K its coefficient is under 100 μV/K in size, so the carriers' own conduction of heat would leave a poor thermoelectric."]}, "run_times": {"this_property": ["r²SCAN+SOC single point with band energies, 5 runs (12 atoms, 72 k-points): from 32 s (bands at 52 k-points) to 63 s (bands at 130 k-points) on 16 vCPUs (AMD EPYC), summing to 4.3 min.", "BoltzTraP2, band interpolation and Boltzmann transport (12 atoms, 13 bands, 508 irreducible k-points): 6 s on 4 vCPUs (Intel Xeon).", "BoltzTraP2, band interpolation and search for valleys (12 atoms, 13 bands, 508 irreducible k-points): 4 s on 4 vCPUs (Intel Xeon).", "Together these used 70 vCPU-minutes."]}}